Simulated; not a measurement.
{"formula": "Fe3Si2O8", "space_group": "P2_1/c", "property": "refractive index and optical absorption", "method": {"name": "r²SCAN+U by independent particles, moved to HSE06's gap, without excitons, local fields, phonons or spin–orbit coupling", "program": "dft", "known_error": "We have no test on magnets, and in our tests on 54 other crystals with direct gaps over 1.2 eV, it missed the refractive index measured below the gap by 3% on average."}, "notes": ["In a magnet one shift for all transitions is crude, and those within an ion's own shell, which colour many such crystals, are missing.", "The onsets share the error of HSE06's gap. In our tests on 44 magnetic insulators of 3d metals, HSE06 missed the measured gap, mostly an edge of absorption, by 0.7 eV on average, and was usually too wide.", "Coordinates of k are in the reciprocal axes of the conventional cell.", "The remaining notes are on the crystal's structure and ground state.", "In our tests on oxides, the gap in r²SCAN with a U missed measured ones by 0.5 eV on average, and was about as often too wide as too narrow.", "r²SCAN+U can choose the wrong magnetic order, or give one to a crystal that really has none."], "caution": "Some of these results are doubtful; see the notes after them.", "values": {"refractive_index_at_long_wavelengths": 1.96, "electronic_permittivity": 3.86, "refractive_index_at_589_nm": 2.03, "refractive_index_at_589_nm_by_polarisation": {"along b": 2.02, "nearly perpendicular to the bc plane": 2.03, "at 7° from c": 2.05}, "birefringence_at_long_wavelengths": 0.031, "birefringence_at_589_nm": 0.03, "abbe_number": null, "onset_of_direct_absorption_at_1_per_μm_eV": 1.97, "onset_above_band_gap_eV": 0.08, "onset_of_direct_absorption_at_10_per_μm_eV": 3.0, "direct_absorption_at_589_nm_per_μm": 0.55, "efficiency_of_an_ideal_solar_cell_0.5_μm_thick_by_direct_absorption_percent": 9.5}, "structure": {"cell": {"a": 5.808, "b": 4.834, "c": 10.199, "beta": 91.19}, "sites": [["Fe", "2a", 0, 0, 0], ["Fe", "4e", 0.2599, 0.0015, 0.7267], ["Si", "4e", 0.249, 0.5561, 0.9035], ["O", "4e", 0.0296, 0.7216, 0.8296], ["O", "4e", 0.2357, 0.2241, 0.8938], ["O", "4e", 0.2408, 0.6695, 0.0531], ["O", "4e", 0.4556, 0.695, 0.8183]], "relaxed_in": "r²SCAN+U (U = 2.5 eV on Fe)", "starting_structure": "a calculated one from the Materials Project"}, "ground_state": {"method": "r²SCAN+U", "program": "dft", "energy_above_hull_meV_per_atom": 44, "magnetic_order": "antiferromagnetic"}, "notes_on_the_results": {"notes": ["Every transition is moved up by 0.51 eV, which makes the least direct gap 1.91 eV, as in HSE06. The band gap in HSE06 is 1.88 eV, and without phonons nothing is absorbed between the two.", "The transition across r²SCAN+U's least direct gap, at the zone-boundary point k = (0, 0.5, 0), is forbidden or nearly so: its Kane energy 2|p|²/m is under 0.01 eV. No transition at that point up to 3.0 eV higher has a mean Kane energy of 1 eV.", "Some polarisation reaches 1 per μm at 1.95 eV, but from 2.12 to 2.87 eV none does, and only at 2.91 eV do they all. The first polarisation lies at 21° from a and the last along b, 90° apart. In between, the strongest absorption falls back to 0.00 per μm, at 2.37 eV.", "Up to 9 eV, the mean ε₂, smoothed, has peaks of 1.9 at 3.1 eV, 2.7 at 4.4 eV and 2.1 at 6.3 eV.", "Light of 589 nm lies above the direct gap, so the index there is the real part of a complex one, which we haven't tested and which can change fast with the wavelength. The mean index rises by 0.0751 from 656 to 486 nm, for an Abbe number of 13.8, which doesn't count, since the crystal absorbs at or near those wavelengths.", "Sunlight (AM1.5G) offers 17.4 mA/cm² above the band gap of 1.88 eV, of which a film 500 nm thick on a mirror, with no reflection at its front, absorbs 6.6. With only the radiative loss of a perfect absorber with that gap, a film's efficiency would be 9.5%.", "A weaker band lies below the main absorption, and the onset at 1 per μm may be either's."]}, "run_times": {"this_property": ["HSE06 single point with band energies (26 atoms, 30 k-points, bands at 3 k-points, spin-polarised): 2.3 min on 16 vCPUs (AMD EPYC).", "r²SCAN+U single point with independent-particle optics, 2 runs (26 atoms, 128 k-points, spin-polarised): 94 s (1 k-point for the optics, 63 empty bands) and 45 min (97 empty bands) on 16 vCPUs (AMD EPYC).", "Together these used 13 vCPU-hours."]}}